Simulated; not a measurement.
{"material": "amorphous Si₄₁B₃₄Na₂₅ oxide", "nominal_atomic_percent": {"B": 13.85, "Na": 10.18, "O": 59.27, "Si": 16.7}, "how_its_cells_were_made": "The learned potential PET-MAD-S 1.6 cooled 6 melts of about 100 atoms (starting temperature 3800 to 4400 K) at 100 to 120 K/ps, with its pressure corrected to DFT's, to 45% of their starting temperature, and then to 300 K in a few ps. VASP, in r²SCAN+rVV10 without spin, then relaxed each glass's atoms and volume at 0 K. Springs kept the hot anions from pairing. So fast a quench leaves more disorder than a real glass has, and the composition may really crystallise or unmix.", "caution": "Some of these results are doubtful; see the notes after them.", "cell": "Number 6 of 6. One cell's values scatter about the glass's.", "atoms_in_the_cell": {"B": 14, "Na": 10, "O": 58, "Si": 16}, "structure": {"method": "A learned potential's quench, last relaxed in r²SCAN+rVV10 by our DFT code.", "cubic_cell_side_angstrom": 10.877, "positions_angstrom": {"B": [[4.45, 2.21, 0.93], [5.82, 4.29, 2.95], [3.37, 8.5, 6.47], [8.99, 9.88, 3.72], [9.68, 7.97, 5.16], [1.29, 1.87, 5.58], [5.43, 3.99, 10.38], [2.46, 3.97, 5.27], [10.12, 2.87, 1.7], [10.42, 8.68, 10.51], [9.05, 2.75, 7.94], [0.29, 10.67, 4.84], [6.77, 9.72, 2.49], [0.93, 8.38, 5.81]], "Na": [[6.48, 4.2, 7.85], [10.27, 1.41, 10.07], [3.88, 10.63, 2.15], [10.5, 10.2, 7.91], [7.61, 2.59, 0.91], [5.22, 7.33, 2.75], [7.57, 2.95, 5.09], [4.54, 2.16, 4.14], [2.93, 4.21, 2.01], [0.62, 0.66, 2.25]], "O": [[9.15, 8.56, 4.04], [8.11, 10.0, 7.63], [7.36, 0.29, 10.03], [10.08, 4.89, 3.85], [8.94, 1.35, 8.24], [0.45, 9.7, 5.82], [5.4, 2.82, 6.16], [4.14, 7.59, 10.08], [4.89, 5.14, 9.77], [0.22, 5.22, 10.17], [2.07, 8.07, 6.47], [9.55, 8.7, 0.83], [4.94, 5.19, 2.98], [0.49, 5.13, 7.56], [2.55, 9.57, 9.31], [9.96, 3.31, 8.86], [3.88, 1.96, 2.1], [1.66, 1.07, 9.49], [4.15, 8.61, 7.59], [2.11, 10.56, 0.93], [9.41, 4.06, 1.48], [2.56, 5.86, 0.29], [0.7, 7.79, 10.74], [7.25, 7.61, 8.19], [4.58, 3.53, 0.52], [2.57, 2.61, 5.42], [1.27, 0.71, 4.65], [9.65, 8.23, 9.32], [2.79, 4.86, 6.24], [8.38, 3.36, 7.02], [5.61, 9.56, 3.48], [1.86, 4.45, 4.12], [5.2, 9.84, 9.75], [3.71, 1.22, 7.7], [2.32, 3.37, 8.4], [4.92, 1.26, 0.01], [8.97, 5.75, 8.68], [6.65, 3.35, 3.02], [0.4, 3.0, 2.53], [6.57, 3.49, 10.01], [10.05, 10.75, 4.04], [0.08, 10.02, 10.16], [3.94, 8.79, 5.25], [5.07, 0.28, 5.57], [1.14, 1.42, 6.96], [6.5, 8.87, 5.88], [0.17, 2.78, 5.22], [2.75, 5.99, 8.56], [8.72, 6.49, 2.19], [6.26, 0.96, 7.79], [0.1, 7.48, 5.22], [7.08, 8.39, 2.0], [7.76, 7.03, 10.72], [7.9, 10.39, 3.12], [0.43, 5.93, 1.77], [8.94, 7.91, 6.29], [6.19, 10.5, 1.41], [9.75, 1.72, 1.22]], "Si": [[2.23, 1.76, 8.12], [8.32, 7.73, 1.21], [7.61, 0.46, 8.43], [3.61, 6.09, 9.92], [8.43, 7.17, 9.25], [10.32, 4.89, 8.78], [4.0, 8.93, 9.18], [9.86, 5.39, 2.3], [2.08, 4.81, 7.69], [5.92, 0.01, 10.75], [7.64, 8.6, 6.98], [0.96, 6.28, 0.27], [0.37, 3.77, 3.98], [5.33, 9.65, 5.07], [5.06, 1.43, 6.81], [1.66, 10.48, 10.32]]}}, "density": {"method": "The volume that VASP's r²SCAN+rVV10 gave after the learned potential's quench.", "known_error": "It was 4% from the measured density (root mean square) in 45 oxide glasses and dense films.", "g_per_cm3": 2.27}, "thermal_conductivity": {"method": "Calculated by the harmonic theory of Allen and Feldman, in r²SCAN+rVV10 without spin, by our plane-wave PAW DFT code. That relaxed the cell's atoms again at its volume, to 0.003 eV/Å, and found its force constants by perturbation theory, at 500 eV and Γ. They were interpolated to 4×4×4 wavevectors, with the long-ranged forces of the Born charges. A mode's diffusivity sums its couplings to the others by the heat flux, and we gave that sum's delta function a Gaussian's standard deviation of 1.6 meV, which is four spacings of the lower half of the modes. The modes have Bose–Einstein statistics, and the structure is frozen at every temperature. Anharmonicity, the long free paths of sound waves, any electrons' heat and a film's interfaces are left out.", "known_error": "It usually reads low, and it failed its check on films. For about 55 bulk oxide glasses at room temperature, it gave a median 0.8 of the measured value, and 0.65 to 1.1 for eight in ten. About a quarter of those were measured as diffusivities, which we multiplied by our own heat capacities. For 19 oxide and nitride films the median was 0.8 too, but that range was 0.5 to 1.6, and it predicted the changes between one laboratory's films no better than assuming none. In–Zn and In–Ga–Zn oxides read 0.45 to 0.75, and no oxide of Hf or Zr could be checked. Other temperatures are nearly unchecked, and the cold values can be much lower still, as Si₃N₄'s was at 100 K.", "cautions": ["Some of these results are doubtful; see the notes after them."], "at_300_k_w_per_m_k": 0.718, "along_x_y_and_z_at_300_k_w_per_m_k": [0.687, 0.713, 0.756], "by_temperature_w_per_m_k": {"100 K": 0.382, "150 K": 0.511, "200 K": 0.601, "250 K": 0.668, "300 K": 0.718, "400 K": 0.791, "500 K": 0.838, "600 K": 0.87}, "notes_on_the_results": {"cautions": ["In this cell, some interpolated modes away from Γ are imaginary, and are left out."]}}, "dielectric_response": {"method": "Perturbation theory in r²SCAN+rVV10 by our DFT code, on a shifted 2×2×2 mesh, with the ions' part from the harmonic modes at Γ. One soft mode can dominate that part in a cell.", "known_error": "These weren't themselves checked against measurements. In 356 oxide cells both constants were a median 2% above those of a method in VASP, whose static constant erred by about 25% against measured oxides. That one was 1.6 to 1.8 times too high for five of nine films with much La or Zr, and only 0.4 to 0.6 of the four highest measured constants, those of Nb₂O₅, SrTa₂O₆, LaLuO₃ and a bismuth borate.", "electronic_dielectric_constant": 2.21, "static_dielectric_constant": 5.56, "mean_born_charges_e": {"B": 2.12, "Na": 1.06, "O": -1.56, "Si": 3.13}}, "notes_on_the_results": {"caution": ["In this cell, as last relaxed in r²SCAN+rVV10 by our DFT code, boron has only two neighbours within 2 Å at 1 of 14 sites. The learned potential's fast quench often leaves such atoms, which a real glass needn't have. In r²SCAN+rVV10, cells with them typically have a harmonic mode at 1,800 to 2,100 cm⁻¹, which cells without them lack."]}, "run_times": ["r²SCAN+rVV10 relaxation, perturbation theory with a field and Allen–Feldman sums in our DFT code (98 atoms): 377 s on 16 vCPUs (AMD EPYC)."]}